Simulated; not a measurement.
{"formula": "Ba4PbF10", "space_group": "I4/mmm", "property": "orbital make-up of the electronic states", "method": {"name": "r²SCAN, with Löwdin's projections of the states", "program": "our DFT code", "known_error": "In our tests on 61 crystals, our DFT code and VASP agreed within 0.05 eV on a centre and 1 point on a share nine times in ten, but another choice of orbitals often changes a share by 10 to 60% of itself, and typically moves a centre by 0.1 eV, or by 0.3 for an early metal's d and 0.7 for a metal's p."}, "notes": ["Our DFT code projects the states on free atoms' orbitals, made orthogonal by Löwdin's method, and our own script averages over energy, so counts and shares are approximate.", "A shell's centre is the mean energy of the middle 80% of its filled states, over all its element's atoms, and its marks are the means around their 10% and 90% points. Its count includes its share of the bonds, so a formally empty shell has one too.", "What a shell has below the lowest energy that is counted, as in the 2s bands of N, O and F, is left out, so its count can be short.", "Energies are from the valence-band top, and states are counted down to −12 eV, or −17 for Ba 5p and Pb 6s. A shell may have gaps between its marks, so its centre is a mean and needn't be a level. Weight in a distant band can pull a mark far out, and the centre too.", "The shares of the highest filled and the lowest empty state are means over any states that are degenerate with them. Those within 0.3 eV can differ, since a flatter band nearby can outweigh that state.", "The rest of the states lies in shells that aren't named, such as most elements' outer s, or in no orbital, as between the atoms. Most metals' empty p shells aren't projected on, so their neighbours' counts and shares take in part of that weight.", "The empty d shell of Ba is projected on for the shares, and not for the counts.", "The d shell of Ba is wide enough to take in part of the neighbours' states, so its weight in the filled states can be too high.", "These states are calculated without spin–orbit coupling, which would split Ba 5p and Pb 6p.", "The remaining notes are on the crystal's structure and ground state.", "Without spin–orbit coupling, the gap in r²SCAN of a halide of Tl or Pb is typically about 10% too narrow.", "With spin–orbit coupling a gap in r²SCAN is usually too narrow, so it needn't be nearer the real one than the gap without."], "structure": {"cell": {"a": 4.34, "c": 30.702}, "sites": [["Ba", "4e", 0, 0, 0.1991], ["Ba", "4e", 0, 0, 0.4027], ["Pb", "2a", 0, 0, 0], ["F", "4d", 0, 0.5, 0.25], ["F", "8g", 0, 0.5, 0.0467], ["F", "8g", 0, 0.5, 0.1482]], "relaxed_in": "r²SCAN", "starting_structure": "a calculated one, made by putting other elements into a structure from the Materials Project or the Crystallography Open Database and relaxing it with the learned potential PET-OMat"}, "values": {"filled_shells": {"Ba 5p": {"electrons_per_atom": 5.9, "centre_eV": -9.35, "lower_mark_eV": -9.5, "upper_mark_eV": -7.9}, "Pb 6s": {"electrons_per_atom": 1.9, "centre_eV": -4.37, "lower_mark_eV": -6.1, "upper_mark_eV": -0.1}, "Pb 6p": {"electrons_per_atom": 0.7, "centre_eV": -2.85, "lower_mark_eV": -3.2, "upper_mark_eV": -2.3}, "F 2p": {"electrons_per_atom": 5.8, "centre_eV": -1.97, "lower_mark_eV": -2.9, "upper_mark_eV": -1.4}}, "shares_within_0.3_eV_of_the_valence_band_top_percent": {"F 2p": 66, "Pb 6s": 32, "Ba 5d": 1, "the rest": 1}, "shares_within_0.3_eV_of_the_conduction_band_bottom_percent": {"Pb 6p": 65, "Ba 5d": 7, "F 2p": 3, "the rest": 25}, "shares_of_the_highest_filled_state_percent": {"F 2p": 59, "Pb 6s": 38, "Ba 5d": 2, "the rest": 1}, "shares_of_the_lowest_empty_state_percent": {"Pb 6p": 65, "Ba 5d": 7, "F 2p": 1, "the rest": 28}}, "ground_state": {"method": "r²SCAN", "program": "our DFT code", "energy_above_hull_meV_per_atom": 4, "magnetic_order": "none"}, "notes_on_the_results": {"notes": ["The highest energy at which Ba 5p holds most of the states is −9.01 eV, and the next band begins 2.70 eV above that."]}, "run_times": {"this_property": ["Our DFT code, r²SCAN single point with density of states, 2 runs (15 atoms, 6×6×6 k-mesh, 13×13×13 k-mesh for the density of states): 48 to 51 s each on 16 vCPUs (Intel Xeon).", "Of these, the runs added for the analysis of the shells (methods run: r²SCAN) used 13 vCPU-minutes.", "Of these, the runs added for the analysis of the band edges (methods run: r²SCAN) used 14 vCPU-minutes.", "A calculation may also rest on runs that weren't added for it."]}}